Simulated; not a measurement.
{"series": "On LaF₃(0001), one La atom takes one acac after another", "what_changes": "their number", "about": "These values are gathered from the members' own records, and the series may have further members that aren't given here. A pair of members is compared in the methods that have both. The methods disagree on it if two put it in opposite orders, each by more than any stated margin, and it's otherwise too close to tell if one is within that margin. Signs are counted likewise. A percentage is null where the mean size is within the margin. Agreement between methods doesn't show that they're right.", "quantities": [{"quantity": "the energy to take up the last ligand from its acid, in eV", "methods_and_checks": ["A model of a step in thermal atomic layer etching. Materials and reagents are varied systematically, so this pair needn't be a known or workable etch. Each value is the energy of its equation's right side less the left, so a large positive one is a very unfavourable step. What isn't in square brackets is a gas. Each gas is the one written molecule, though some would condense or form dimers, as those of Al and Ga do strongly. Plane-wave PAW DFT, with no zero-point terms. Learned potentials proposed the structures, r²SCAN+rVV10 converged them, and any other method is a single point on those. RPBE has no dispersion term, so can put a state that dispersion binds, as it does a large adsorbed molecule, far too high. This sort missed our check against the temperatures at which chlorosilanes and TiCl₄ begin to etch fluoride powders, which tests only an order. Over 17 cases, the energy of an atom's whole removal from one flat face in r²SCAN+rVV10 put 28 of 38 like pairs (74%) in the measured order, where the mark was 75% and chance gives 50%. Those cases rest on seven slabs, and no other ligand or sort of surface was tested. With two or more ligands on the atom, one search alone can miss a far lower form. "], "members": [{"member": "1", "note": "[surface] + Hacac → [La with 1 acac] + HF. acac is acetylacetonate.", "r²SCAN+rVV10": -0.02, "HSE06-D3(BJ)": -0.16, "rev-vdW-DF2": 0.06, "RPBE": 0.73, "ωB97M-V": -0.13}, {"member": "2", "note": "[La with 1 acac] + Hacac → [La with 2 acac] + HF. acac is acetylacetonate.", "r²SCAN+rVV10": 0.06, "HSE06-D3(BJ)": -0.11, "rev-vdW-DF2": 0.16, "ωB97M-V": -0.1}, {"member": "3", "note": "[La with 2 acac] + Hacac → [La with 3 acac] + HF. acac is acetylacetonate. By a learned potential, the surface with 3 acac on its La atom and 3 F fewer is metastable by about 0.9 eV.", "r²SCAN+rVV10": 0.55, "HSE06-D3(BJ)": 0.58, "rev-vdW-DF2": 0.61, "RPBE": 1.91, "ωB97M-V": 0.36}]}, {"quantity": "the energy for the atom to leave with its ligands, in eV", "methods_and_checks": ["A model of a step in thermal atomic layer etching. Materials and reagents are varied systematically, so this pair needn't be a known or workable etch. Each value is the energy of its equation's right side less the left, so a large positive one is a very unfavourable step. What isn't in square brackets is a gas. Each gas is the one written molecule, though some would condense or form dimers, as those of Al and Ga do strongly. Plane-wave PAW DFT, with no zero-point terms. Learned potentials proposed the structures, r²SCAN+rVV10 converged them, and any other method is a single point on those. RPBE has no dispersion term, so can put a state that dispersion binds, as it does a large adsorbed molecule, far too high. This sort missed our check against the temperatures at which chlorosilanes and TiCl₄ begin to etch fluoride powders, which tests only an order. Over 17 cases, the energy of an atom's whole removal from one flat face in r²SCAN+rVV10 put 28 of 38 like pairs (74%) in the measured order, where the mark was 75% and chance gives 50%. Those cases rest on seven slabs, and no other ligand or sort of surface was tested. With two or more ligands on the atom, one search alone can miss a far lower form. "], "members": [{"member": "1", "note": "[La with 1 acac] → [vacancy] + LaF₂(acac).", "r²SCAN+rVV10": 5.92, "HSE06-D3(BJ)": 5.54, "rev-vdW-DF2": 4.91, "RPBE": 2.07, "ωB97M-V": 6.09}, {"member": "2", "note": "[La with 2 acac] → [vacancy] + LaF(acac)₂.", "r²SCAN+rVV10": 5.66, "HSE06-D3(BJ)": 5.4, "rev-vdW-DF2": 4.61, "ωB97M-V": 5.89}, {"member": "3", "note": "[La with 3 acac] → [vacancy] + La(acac)₃. By a learned potential, the surface with 3 acac on its La atom and 3 F fewer is metastable by about 0.9 eV.", "r²SCAN+rVV10": 5.08, "HSE06-D3(BJ)": 4.74, "rev-vdW-DF2": 4.04, "ωB97M-V": 5.38}]}, {"quantity": "the energy of the whole removal from this site, in eV", "methods_and_checks": ["A model of a step in thermal atomic layer etching. Materials and reagents are varied systematically, so this pair needn't be a known or workable etch. Each value is the energy of its equation's right side less the left, so a large positive one is a very unfavourable step. What isn't in square brackets is a gas. Each gas is the one written molecule, though some would condense or form dimers, as those of Al and Ga do strongly. Plane-wave PAW DFT, with no zero-point terms. Learned potentials proposed the structures, r²SCAN+rVV10 converged them, and any other method is a single point on those. RPBE has no dispersion term, so can put a state that dispersion binds, as it does a large adsorbed molecule, far too high. This sort missed our check against the temperatures at which chlorosilanes and TiCl₄ begin to etch fluoride powders, which tests only an order. Over 17 cases, the energy of an atom's whole removal from one flat face in r²SCAN+rVV10 put 28 of 38 like pairs (74%) in the measured order, where the mark was 75% and chance gives 50%. Those cases rest on seven slabs, and no other ligand or sort of surface was tested. With two or more ligands on the atom, one search alone can miss a far lower form. "], "members": [{"member": "1", "note": "[surface] + Hacac → [vacancy] + LaF₂(acac) + HF.", "r²SCAN+rVV10": 5.9, "HSE06-D3(BJ)": 5.38, "rev-vdW-DF2": 4.97, "RPBE": 2.81, "ωB97M-V": 5.96}, {"member": "2", "note": "[surface] + 2 Hacac → [vacancy] + LaF(acac)₂ + 2 HF.", "r²SCAN+rVV10": 5.69, "HSE06-D3(BJ)": 5.13, "rev-vdW-DF2": 4.84, "RPBE": 2.82, "ωB97M-V": 5.66}, {"member": "3", "note": "[surface] + 3 Hacac → [vacancy] + La(acac)₃ + 3 HF.", "r²SCAN+rVV10": 5.66, "HSE06-D3(BJ)": 5.06, "rev-vdW-DF2": 4.88, "RPBE": 3.02, "ωB97M-V": 5.52}], "agreement": {"margin": 0.03, "all methods but RPBE": {"on_each_member's_sign": {"agree": 3, "disagree": 0}, "on_each_pair's_order": {"agree": 2, "disagree": 1}}, "all methods": {"on_each_member's_sign": {"agree": 3, "disagree": 0}, "on_each_pair's_order": {"agree": 0, "disagree": 2, "too_close_to_tell": 1}}, "HSE06-D3(BJ) against r²SCAN+rVV10": {"on_each_member's_sign": {"agree": 3, "disagree": 0}, "on_each_pair's_order": {"agree": 2, "disagree": 0, "too_close_to_tell": 1}, "mean_difference": -0.56, "mean_absolute_difference_as_percent_of_the_mean_size": 9.7, "mean_absolute_difference_in_changes_between_members_as_percent_of_their_mean_size": 33.3}, "rev-vdW-DF2 against r²SCAN+rVV10": {"on_each_member's_sign": {"agree": 3, "disagree": 0}, "on_each_pair's_order": {"agree": 2, "disagree": 0, "too_close_to_tell": 1}, "mean_difference": -0.853, "mean_absolute_difference_as_percent_of_the_mean_size": 14.8, "mean_absolute_difference_in_changes_between_members_as_percent_of_their_mean_size": 62.5}, "ωB97M-V against r²SCAN+rVV10": {"on_each_member's_sign": {"agree": 3, "disagree": 0}, "on_each_pair's_order": {"agree": 2, "disagree": 0, "too_close_to_tell": 1}, "mean_difference": -0.0367, "mean_absolute_difference_as_percent_of_the_mean_size": 1.3, "mean_absolute_difference_in_changes_between_members_as_percent_of_their_mean_size": 83.3}, "RPBE against r²SCAN+rVV10": {"on_each_member's_sign": {"agree": 3, "disagree": 0}, "on_each_pair's_order": {"agree": 0, "disagree": 1, "too_close_to_tell": 2}, "mean_difference": -2.87, "mean_absolute_difference_as_percent_of_the_mean_size": 49.9, "mean_absolute_difference_in_changes_between_members_as_percent_of_their_mean_size": 187.5}}}, {"quantity": "the energy of the whole removal from the bulk crystal, in eV", "methods_and_checks": ["A model of a step in thermal atomic layer etching. Materials and reagents are varied systematically, so this pair needn't be a known or workable etch. Each value is the energy of its equation's right side less the left, so a large positive one is a very unfavourable step. What isn't in square brackets is a gas. Each gas is the one written molecule, though some would condense or form dimers, as those of Al and Ga do strongly. Plane-wave PAW DFT, with no zero-point terms. Learned potentials proposed the structures, r²SCAN+rVV10 converged them, and any other method is a single point on those. RPBE has no dispersion term, so can put a state that dispersion binds, as it does a large adsorbed molecule, far too high. This sort missed our check against the temperatures at which chlorosilanes and TiCl₄ begin to etch fluoride powders, which tests only an order. Over 17 cases, the energy of an atom's whole removal from one flat face in r²SCAN+rVV10 put 28 of 38 like pairs (74%) in the measured order, where the mark was 75% and chance gives 50%. Those cases rest on seven slabs, and no other ligand or sort of surface was tested. With two or more ligands on the atom, one search alone can miss a far lower form. "], "members": [{"member": "1", "note": "[La's share of the crystal] + Hacac → LaF₂(acac) + HF.", "r²SCAN+rVV10": 4.16, "HSE06-D3(BJ)": 3.92, "rev-vdW-DF2": 3.58, "RPBE": 2.15, "ωB97M-V": 4.19}, {"member": "2", "note": "[La's share of the crystal] + 2 Hacac → LaF(acac)₂ + 2 HF.", "r²SCAN+rVV10": 3.96, "HSE06-D3(BJ)": 3.66, "rev-vdW-DF2": 3.45, "RPBE": 2.15, "ωB97M-V": 3.89}, {"member": "3", "note": "[La's share of the crystal] + 3 Hacac → La(acac)₃ + 3 HF.", "r²SCAN+rVV10": 3.93, "HSE06-D3(BJ)": 3.59, "rev-vdW-DF2": 3.49, "RPBE": 2.36, "ωB97M-V": 3.75}], "agreement": {"margin": 0.03, "all methods but RPBE": {"on_each_member's_sign": {"agree": 3, "disagree": 0}, "on_each_pair's_order": {"agree": 2, "disagree": 1}}, "all methods": {"on_each_member's_sign": {"agree": 3, "disagree": 0}, "on_each_pair's_order": {"agree": 0, "disagree": 2, "too_close_to_tell": 1}}, "HSE06-D3(BJ) against r²SCAN+rVV10": {"on_each_member's_sign": {"agree": 3, "disagree": 0}, "on_each_pair's_order": {"agree": 2, "disagree": 0, "too_close_to_tell": 1}, "mean_difference": -0.293, "mean_absolute_difference_as_percent_of_the_mean_size": 7.3, "mean_absolute_difference_in_changes_between_members_as_percent_of_their_mean_size": 43.5}, "rev-vdW-DF2 against r²SCAN+rVV10": {"on_each_member's_sign": {"agree": 3, "disagree": 0}, "on_each_pair's_order": {"agree": 2, "disagree": 0, "too_close_to_tell": 1}, "mean_difference": -0.51, "mean_absolute_difference_as_percent_of_the_mean_size": 12.7, "mean_absolute_difference_in_changes_between_members_as_percent_of_their_mean_size": 60.9}, "ωB97M-V against r²SCAN+rVV10": {"on_each_member's_sign": {"agree": 3, "disagree": 0}, "on_each_pair's_order": {"agree": 2, "disagree": 0, "too_close_to_tell": 1}, "mean_difference": -0.0733, "mean_absolute_difference_as_percent_of_the_mean_size": 2.3, "mean_absolute_difference_in_changes_between_members_as_percent_of_their_mean_size": 91.3}, "RPBE against r²SCAN+rVV10": {"on_each_member's_sign": {"agree": 3, "disagree": 0}, "on_each_pair's_order": {"agree": 0, "disagree": 1, "too_close_to_tell": 2}, "mean_difference": -1.8, "mean_absolute_difference_as_percent_of_the_mean_size": 44.7, "mean_absolute_difference_in_changes_between_members_as_percent_of_their_mean_size": 191.3}}}, {"quantity": "the energy to take up the last ligand from another reagent, in eV", "methods_and_checks": ["A model of a step in thermal atomic layer etching. Materials and reagents are varied systematically, so this pair needn't be a known or workable etch. Each value is the energy of its equation's right side less the left, so a large positive one is a very unfavourable step. What isn't in square brackets is a gas. Each gas is the one written molecule, though some would condense or form dimers, as those of Al and Ga do strongly. Plane-wave PAW DFT, with no zero-point terms. Learned potentials proposed the structures, r²SCAN+rVV10 converged them, and any other method is a single point on those. RPBE has no dispersion term, so can put a state that dispersion binds, as it does a large adsorbed molecule, far too high. This sort missed our check against the temperatures at which chlorosilanes and TiCl₄ begin to etch fluoride powders, which tests only an order. Over 17 cases, the energy of an atom's whole removal from one flat face in r²SCAN+rVV10 put 28 of 38 like pairs (74%) in the measured order, where the mark was 75% and chance gives 50%. Those cases rest on seven slabs, and no other ligand or sort of surface was tested. With two or more ligands on the atom, one search alone can miss a far lower form. "], "members": [{"member": "1", "note": "[surface] + Sn(acac)₂ → [La with 1 acac] + SnF(acac).", "r²SCAN+rVV10": -0.25, "HSE06-D3(BJ)": -0.38, "rev-vdW-DF2": -0.2, "RPBE": 0.17, "ωB97M-V": -0.28}, {"member": "2", "note": "[La with 1 acac] + Sn(acac)₂ → [La with 2 acac] + SnF(acac).", "r²SCAN+rVV10": -0.17, "HSE06-D3(BJ)": -0.34, "rev-vdW-DF2": -0.1, "ωB97M-V": -0.25}, {"member": "3", "note": "[La with 2 acac] + Sn(acac)₂ → [La with 3 acac] + SnF(acac). By a learned potential, the surface with 3 acac on its La atom and 3 F fewer is metastable by about 0.9 eV.", "r²SCAN+rVV10": 0.33, "HSE06-D3(BJ)": 0.35, "rev-vdW-DF2": 0.35, "RPBE": 1.34, "ωB97M-V": 0.22}]}, {"quantity": "the energy of the whole removal from this site by that reagent, in eV", "methods_and_checks": ["A model of a step in thermal atomic layer etching. Materials and reagents are varied systematically, so this pair needn't be a known or workable etch. Each value is the energy of its equation's right side less the left, so a large positive one is a very unfavourable step. What isn't in square brackets is a gas. Each gas is the one written molecule, though some would condense or form dimers, as those of Al and Ga do strongly. Plane-wave PAW DFT, with no zero-point terms. Learned potentials proposed the structures, r²SCAN+rVV10 converged them, and any other method is a single point on those. RPBE has no dispersion term, so can put a state that dispersion binds, as it does a large adsorbed molecule, far too high. This sort missed our check against the temperatures at which chlorosilanes and TiCl₄ begin to etch fluoride powders, which tests only an order. Over 17 cases, the energy of an atom's whole removal from one flat face in r²SCAN+rVV10 put 28 of 38 like pairs (74%) in the measured order, where the mark was 75% and chance gives 50%. Those cases rest on seven slabs, and no other ligand or sort of surface was tested. With two or more ligands on the atom, one search alone can miss a far lower form. "], "members": [{"member": "1", "note": "[surface] + Sn(acac)₂ → [vacancy] + LaF₂(acac) + SnF(acac).", "r²SCAN+rVV10": 5.67, "HSE06-D3(BJ)": 5.15, "rev-vdW-DF2": 4.71, "RPBE": 2.24, "ωB97M-V": 5.82}, {"member": "2", "note": "[surface] + 2 Sn(acac)₂ → [vacancy] + LaF(acac)₂ + 2 SnF(acac).", "r²SCAN+rVV10": 5.23, "HSE06-D3(BJ)": 4.67, "rev-vdW-DF2": 4.32, "RPBE": 1.68, "ωB97M-V": 5.36}, {"member": "3", "note": "[surface] + 3 Sn(acac)₂ → [vacancy] + La(acac)₃ + 3 SnF(acac).", "r²SCAN+rVV10": 4.98, "HSE06-D3(BJ)": 4.37, "rev-vdW-DF2": 4.09, "RPBE": 1.32, "ωB97M-V": 5.08}], "agreement": {"margin": 0.03, "all methods but RPBE": {"on_each_member's_sign": {"agree": 3, "disagree": 0}, "on_each_pair's_order": {"agree": 3, "disagree": 0}}, "all methods": {"on_each_member's_sign": {"agree": 3, "disagree": 0}, "on_each_pair's_order": {"agree": 3, "disagree": 0}}, "HSE06-D3(BJ) against r²SCAN+rVV10": {"on_each_member's_sign": {"agree": 3, "disagree": 0}, "on_each_pair's_order": {"agree": 3, "disagree": 0}, "mean_difference": -0.563, "mean_absolute_difference_as_percent_of_the_mean_size": 10.6, "mean_absolute_difference_in_changes_between_members_as_percent_of_their_mean_size": 13.0}, "rev-vdW-DF2 against r²SCAN+rVV10": {"on_each_member's_sign": {"agree": 3, "disagree": 0}, "on_each_pair's_order": {"agree": 3, "disagree": 0}, "mean_difference": -0.92, "mean_absolute_difference_as_percent_of_the_mean_size": 17.4, "mean_absolute_difference_in_changes_between_members_as_percent_of_their_mean_size": 10.1}, "ωB97M-V against r²SCAN+rVV10": {"on_each_member's_sign": {"agree": 3, "disagree": 0}, "on_each_pair's_order": {"agree": 3, "disagree": 0}, "mean_difference": 0.127, "mean_absolute_difference_as_percent_of_the_mean_size": 2.4, "mean_absolute_difference_in_changes_between_members_as_percent_of_their_mean_size": 7.2}, "RPBE against r²SCAN+rVV10": {"on_each_member's_sign": {"agree": 3, "disagree": 0}, "on_each_pair's_order": {"agree": 3, "disagree": 0}, "mean_difference": -3.55, "mean_absolute_difference_as_percent_of_the_mean_size": 67.0, "mean_absolute_difference_in_changes_between_members_as_percent_of_their_mean_size": 33.3}}}]}